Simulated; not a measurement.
{"formula": "Y4SbSe2", "space_group": "Cmcm", "property": "relaxed structure and formation energy", "method": {"name": "r²SCAN+rVV10", "program": "dft"}, "notes": ["A learned potential took the relaxation's first steps, and DFT finished it. No distortion of lower symmetry was looked for, except any that an order of spins or orbitals brings, so the crystal may be unstable against one.", "The values with spin–orbit coupling rest on a further run, with no atom moved. All the others leave it out.", "The hull is built from a list of measured and predicted phases of these elements, in the same method. Most of those were relaxed by a learned potential and then loosely by DFT, which in a few left the potential's cell as it was.", "In our tests the cohesive energies of 22 transition metals missed by 0.4 eV per atom on average, and a compound carries its elements' errors in proportion.", "The states at the Fermi level are averaged over about 0.1 eV.", "A label such as Y1 counts that element's sites, in the structure's order.", "The formation energy is relative to hcp Y (ferromagnetic in r²SCAN+rVV10, unlike the real metal; the moments lower that metal by about 40 meV per Y atom), rhombohedral Sb and trigonal Se.", "Our list of phases has no other structure of this formula, so none was compared."], "structure": {"cell": {"a": 4.108, "b": 13.184, "c": 13.662}, "sites": [["Y", "4a", 0, 0, 0], ["Y", "4c", 0, 0.4352, 0.25], ["Y", "8f", 0, 0.2716, 0.6219], ["Sb", "4c", 0, 0.1053, 0.25], ["Se", "8f", 0, 0.3641, 0.0601]], "relaxed_in": "r²SCAN+rVV10", "before_relaxation": {"source": "a calculated one from the Alexandria database", "space_group": "Cmcm", "cell": {"a": 4.116, "b": 13.281, "c": 13.765}, "sites": [["Y", "4a", 0, 0, 0], ["Y", "4c", 0, 0.434, 0.25], ["Y", "8f", 0, 0.2728, 0.6228], ["Sb", "4c", 0, 0.1038, 0.25], ["Se", "8f", 0, 0.3633, 0.0601]]}}, "values": {"formation_energy_eV_per_atom": -1.562, "energy_above_hull_meV_per_atom": 30, "cohesive_energy_eV_per_atom": 5.21, "band_gap_eV": 0.0, "states_at_fermi_level_per_eV_per_atom": 0.55, "unenhanced_sommerfeld_coefficient_mJ_per_K2_per_mol_of_atoms": 1.29, "density_g_per_cm3": 5.7, "volume_Å3_per_atom": 26.42, "magnetic_order": "none", "formation_energy_with_spin_orbit_eV_per_atom": -1.561, "band_gap_with_spin_orbit_eV": 0.0, "states_at_fermi_level_with_spin_orbit_per_eV_per_atom": 0.55, "dimensions_of_bonding": 3, "is_polar": false, "nearest_neighbours_Å": {"Y–Se": 2.76, "Y–Sb": 3.04}, "neighbours": {"Y1": "4 Se at 2.85 Å and 2 Sb at 3.69 Å [YSe₄ square]", "Y2": "2 Se at 2.76 Å (140° apart) and 2 Sb at 3.04 Å [YSe₂Sb₂, with angles of 85, 105 and 140°]", "Y3": "3 Se (1 at 2.77 and 2 at 2.85 Å), 2 Sb at 3.15 Å and 1 Y at 3.50 Å", "Sb": "8 Y (2 at 3.04, 4 at 3.15 and 2 at 3.69 Å) [1 more Y at 4.35 Å]", "Se": "6 Y (1 at 2.76, 1 at 2.77 and 4 at 2.85 Å) [SeY₆ octahedron, angles 86 to 93°]"}, "lowest_mixture_of_other_formulas": [{"formula": "YSe", "space_group": "Fm-3m", "share_of_atoms": 0.571, "formation_energy_eV_per_atom": -2.041, "structure_is_from": "the Materials Project"}, {"formula": "Y5Sb3", "space_group": "P6_3/mcm", "share_of_atoms": 0.381, "formation_energy_eV_per_atom": -1.117, "structure_is_from": "the Materials Project"}, {"formula": "Y", "share_of_atoms": 0.048}], "energy_above_that_mixture_meV_per_atom": 30}, "notes_on_the_results": {"notes": ["Through its 4 Se, Y1 shares edges with 4 Y, and corners with 12 Y (Y–Se–Y 91 to 180°). Through its 2 Se, Y2 shares corners with 10 Y (Y–Se–Y 86 to 174°). Through its 3 Se, Y3 shares edges with 3 Y, and corners with 9 Y (Y–Se–Y 86 to 180°). That count leaves out Sb.", "No lower state came from starting with parallel or opposed spins."], "on_the_method": {"known_error": "On compounds with a large volume per atom in our tests, it missed measured formation enthalpies by 0.06 eV per atom and volumes by 1.7% on average. Its competing phases and elements may have used any of our builds. Put on one zero, their energies agreed within 0.13 meV per atom in nine of ten, but about one magnetic run in fifty ended in another state."}}, "run_times": {"relaxation_and_ground_state": ["The learned potential PET-MAD, first guess at the structure, which DFT may not use (14 atoms): 13 s on 4 vCPUs (Intel Xeon).", "r²SCAN+rVV10 single point, 2 runs (14 atoms): 32 s (96 k-points, light settings) and 48 s (24 k-points, spin-polarised) on 4 vCPUs (Intel Xeon).", "r²SCAN+rVV10 single point, 10 runs: from 10 s to 30 s (both of those: 14 atoms, 96 k-points, spin-polarised, light settings) on 16 vCPUs, summing to 3.5 min.", "r²SCAN+rVV10 relaxation (14 atoms, 96 k-points, 5 steps): 18 s on 16 vCPUs (Intel Xeon).", "r²SCAN+rVV10 single point with band energies (14 atoms, 180 k-points, bands at 130 k-points): 45 s on 16 vCPUs (Intel Xeon).", "r²SCAN+rVV10 single point with density of states (14 atoms, 96 k-points, 768-point k-mesh for the density of states): 47 s on 16 vCPUs (Intel Xeon).", "r²SCAN+rVV10+SOC single point with density of states (14 atoms, 96 k-points, 768-point k-mesh for the density of states): 62 s on 16 vCPUs (AMD EPYC).", "Together these used 1.8 vCPU-hours."]}}